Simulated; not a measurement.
{"formula": "Mn2FeGa", "space_group": "Fm-3m", "property": "magnetic ground state among collinear orders", "method": {"name": "r²SCAN", "program": "dft", "known_error": "On metals of V to Ni other than oxides and halides in our tests, it told rightly whether a magnet has a net moment or is an antiferromagnet in 82 of 96, made strong magnets' net moments 14% too large on average, and gave moments to 13 of 22 that have no magnetic order. Its competing phases and elements may have used any of our builds. Put on one zero, their energies agreed within 0.13 meV per atom in nine of ten, but about one magnetic run in fifty ended in another state."}, "notes": ["The moments are spins alone, and a site's is that within a sphere whose radius is about 0.4 of its atom's shortest bond.", "r²SCAN puts the magnetic metals Cr, Fe and Co too low in energy beside many of their compounds, so one that has been made can seem unstable, most of all where that element is among its competing phases.", "Plain r²SCAN's moments in the antiferromagnetic metals that we tested were about right where the measured ones are large, but 1 to 2 μB too high where those are about 2 μB or less. Plain r²SCAN also gives moments, small or large, to many metals that have no magnetic order.", "r²SCAN's large moments on Mn made several metals' volumes over 5% too large in our tests."], "caution": "Some of these results are doubtful; see the notes after them.", "structure": {"cell": {"a": 5.959}, "sites": [["Mn", "8c", 0.25, 0.25, 0.25], ["Fe", "4a", 0, 0, 0], ["Ga", "4b", 0.5, 0.5, 0.5]], "relaxed_in": "r²SCAN", "starting_structure": "a calculated one from the Alexandria database"}, "values": {"magnetic_order": "antiferromagnetic", "kind_of_order_is_decided_in_this_method": true, "net_moment_μB_per_formula_unit": 0.0, "site_moments_μB": {"Mn": [3.39, -3.39], "Fe": [2.54, -2.54]}, "list_of_orders": [{"order": "the ground state's order (spins opposed in half of the Fe–Mn pairs at 2.56 Å, 1/3 of the Mn–Mn pairs at 2.95 Å and 2/3 at 4.18 Å)", "energy_meV_per_magnetic_atom": -4.2}, {"order": "parallel spins (2.0 μB on Fe)", "energy_meV_per_magnetic_atom": 0}, {"order": "spins opposed in 1/4 of the Fe–Mn pairs at 2.56 Å, half of the Mn–Mn pairs at 2.95 Å and half at 4.18 Å", "energy_meV_per_magnetic_atom": 12.0}, {"order": "Fe opposed to Mn (spins opposed in all of the Fe–Mn pairs at 2.56 Å, none of the Mn–Mn pairs at 2.95 Å and none at 4.18 Å)", "energy_meV_per_magnetic_atom": 195}]}, "measured": ["Measured on Mn2FeGa (tetragonal Heusler (D0_22-type), I4/mmm): saturation moment per atom 0.1775 μB (5 K, magnetometry)."], "ground_state": {"method": "r²SCAN", "program": "dft", "energy_above_hull_meV_per_atom": 63}, "notes_on_the_results": {"notes": ["By their coarse meshes of k-points, the list's energies can be several meV off.", "Spins are opposed in half of the Fe–Mn pairs at 2.58 Å and in 1/3 of the Mn–Mn pairs at 2.98 Å. The spins form (100) layers 1.5 Å apart, two up and two down.", "This is the lowest state found from 15 collinear starts. The list's distances and energies, per Mn or Fe atom, are from rougher runs with fewer k-points, on the structure relaxed from parallel spins. With the two compared states relaxed and with the full k-points, this state lies 7.5 meV per Mn or Fe atom below parallel spins. The list leaves out further states, from +56 up.", "By our own fit to the orders' energies, the couplings compete. So a non-collinear order, which this search leaves out, may be lower.", "In its magnetic order, a distortion strains the crystal by up to 1.0% and shifts atoms by up to 0.01 Å, which is averaged out in the structure that is given."]}}